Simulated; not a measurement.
{"formula": "Mg5NiAg6", "space_group": "Immm", "property": "electric field gradients and quadrupole couplings", "method": {"name": "r²SCAN", "program": "our DFT code", "known_error": "In our tests on 74 crystals, 83 quadrupole couplings of various elements lay typically 10% from the measured ones, and within 25% four times in five, though small ones can be far off."}, "notes": ["The gradients are for atoms at rest. Vzz is the tensor's principal value of largest size. A coupling is the size of eQVzz/h, for the isotope's tabulated quadrupole moment Q (Stone, IAEA, INDC(NDS)-0833, 2021). A site's number counts its element's sites in the structure's order.", "The gradient at Ni is less sure than the known error says. In our repeats of gradients over 0.3 × 10²¹ V/m² that passed our other checks, our DFT code's and VASP's sizes differed by over a quarter at 17 of 48 sites of Ni and 12 of 44 of Ir, against 4% of all others."], "caution": "Some of these results are doubtful; see the notes after them.", "structure": {"cell": {"a": 4.581, "b": 6.521, "c": 13.782}, "sites": [["Mg", "2a", 0, 0, 0], ["Mg", "4i", 0, 0, 0.3291], ["Mg", "4j", 0.5, 0, 0.166], ["Ni", "2d", 0.5, 0, 0.5], ["Ag", "4h", 0, 0.2313, 0.5], ["Ag", "8l", 0, 0.2616, 0.1583]], "relaxed_in": "r²SCAN", "starting_structure": "a calculated one from the Alexandria database"}, "values": {"sites": {"Mg1": {"Vzz_1e21_V_per_m2": 0.32, "asymmetry": 0.8, "Vzz_axis": "along a", "isotope": "25Mg", "quadrupole_coupling_size_MHz": 1.56, "highest_NQR_line_MHz": 0.426}, "Mg2": {"Vzz_1e21_V_per_m2": -0.21, "asymmetry": 0.34, "Vzz_axis": "along a", "isotope": "25Mg", "quadrupole_coupling_size_MHz": 1.0, "highest_NQR_line_MHz": 0.294}, "Mg3": {"Vzz_1e21_V_per_m2": -0.13, "asymmetry": 0.92, "Vzz_axis": "along a", "isotope": "25Mg", "quadrupole_coupling_size_MHz": 0.614, "highest_NQR_line_MHz": 0.164}, "Ni": {"Vzz_1e21_V_per_m2": -0.44, "asymmetry": 0.36, "isotope": "61Ni", "quadrupole_coupling_size_MHz": 1.71, "highest_NQR_line_MHz": 0.874}, "Ag1": {"Vzz_1e21_V_per_m2": -4.34, "asymmetry": 0.54}, "Ag2": {"Vzz_1e21_V_per_m2": -4.12, "asymmetry": 0.17}}}, "ground_state": {"method": "r²SCAN", "program": "our DFT code", "energy_above_hull_meV_per_atom": 70, "magnetic_order": "none"}, "notes_on_the_results": {"notes": ["At Mg3, a coarser mesh of k-points changes the gradient by 7%.", "At Ni, Ag1 and Ag2, a coarser mesh of k-points may change the gradient by up to a quarter, or by 0.04 × 10²¹ V/m² where it is small.", "Where the asymmetry is near 1, Vzz's sign and axis say little."]}, "run_times": {"this_property": ["Our DFT code, r²SCAN single point with electric field gradients, 2 runs (12 atoms): 14 s (480 k-points) and 22 s (960 k-points) on 16 vCPUs (AMD EPYC)."]}}